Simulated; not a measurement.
{"formula": "TiAl", "space_group": "P4/mmm", "property": "dilute substitutional solute", "of": {"solute": "Se"}, "method": {"name": "r²SCAN supercell, relaxed in a fixed cell and corrected for its strain", "program": "dft", "known_error": "In pure non-magnetic metals, plain r²SCAN missed 22 measured heats of solution by 0.13 eV on average and up to 0.5, 32 changes of volume by 0.6 Å³ and up to 3.8, with transition metals' the worst, and 18 bindings with a vacancy by 0.07 eV and up to 0.2, and all three heats at saturation were 0.3 to 0.7 eV too high; no compound was checked; no magnet was checked in this functional."}, "notes": ["One atom of Se took the place of one of Al or Ti in an antiferromagnetic supercell of 48 atoms that repeats every 9.4 Å, and the atoms were relaxed in the fixed cell. Each of two unlike sites was calculated.", "No site between the atoms was calculated. Each relaxation kept its starting symmetry, so a lower form with less would have been missed. Zero-point motion and the entropy of vibrations are left out."], "caution": "Some of these results are doubtful; see the notes after them.", "structure": {"cell": {"a": 2.81, "c": 4.075}, "sites": [["Ti", "1a", 0, 0, 0], ["Al", "1d", 0.5, 0.5, 0.5]], "relaxed_in": "r²SCAN", "starting_structure": "a calculated one from the Materials Project"}, "values": {"heat_of_solution_from_its_element_eV": null, "heat_of_solution_at_saturation_eV": null, "change_of_volume_Å3_per_solute_atom": null}, "ground_state": {"method": "r²SCAN", "program": "dft", "energy_above_hull_meV_per_atom": 0, "magnetic_order": "antiferromagnetic", "kind_of_order_is_decided_in_this_method": false}, "notes_on_the_results": {"notes": ["With the Se on Ti, a check fails. It changes the moments of atoms over 5.7 Å away by up to 0.5 μB, so the supercell has left the crystal's magnetic state. So the numbers below are only as calculated, and none counts as a value.", "Its heat of solution on Al is −0.58 eV, counted from trigonal Se (space group P3_121), so dissolving it gives off heat. That is for the growth of the host that favours the solute most, with a chemical potential, counted from the element at 0 K, of −0.74 eV for Al, in equilibrium with solid Ti₃Al from the Materials Project. It would be 0.13 eV on Ti, in the growth that favours each. So those differences aren't site preferences. In a growth in which the host is poorest in Al, the Se prefers the site of Al to that of Ti by 0.93 eV. In a growth in which the host is poorest in Ti, the Se prefers the site of Al to that of Ti by 0.48 eV. At saturation the heat on Al is 1.84 eV, with chemical potentials, counted from the elements at 0 K, of −2.19 eV for Se and −0.52 eV for Al, in equilibrium with solid TiSe (structure by analogy). That heat depends on how stable solid TiSe really is, for which only a predicted structure was used. The higher that is, the less dissolves.", "Relaxing moves the nearest atoms: 4 Al by 0.13 Å outwards on average; 8 Ti by 0.03 Å inwards on average. By the cell's stress and the host's bulk modulus, each atom of Se would shrink the crystal by 0.9 Å³, or 6% of a mean atom's volume. The Se has next to no moment.", "The remaining notes are on the crystal's structure and ground state.", "The magnetic order is undecided, since the lowest states are too close to rank with confidence. Only some starts reach its moments, and DFT often gives such a metal moments that the real one lacks, so this one's may not be real."]}, "run_times": {"this_property": ["Choice of a supercell: 3 s on 16 vCPUs (AMD EPYC).", "r²SCAN single point, 5 runs (spin-polarised): from 29 s (4 atoms, 2,520 k-points) to 9.1 min (48 atoms, 210 k-points) on 16 vCPUs (AMD EPYC), summing to 16 min.", "r²SCAN relaxation in a fixed cell, 4 runs (48 atoms, 3×3×3 k-mesh, spin-polarised): from 65 s to 2.2 min (both of those: 4 steps) on 16 vCPUs (AMD EPYC), summing to 7.3 min.", "Together these used 6.2 vCPU-hours.", "Its runs, timed or not, include those on the perfect crystal, but not any shared ones behind its elements' energies and its competing phases."]}}